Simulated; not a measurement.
{"material": "amorphous SiO₂/largely crystalline HfO₂ with an oxide layer of 75% Tl and 25% La", "family": "dipole layers between amorphous silica and largely crystalline hafnia", "design": {"dopant": "Tl", "codopant": "La", "share": 25}, "added_cations_1e14_per_cm2": {"La": 1.81, "Tl": 5.44}, "method": "Learned potentials made this structure. NEP89 quenched the two films, and PET-MAD relaxed them, and then, with every mass set to 25 u, melted the middle of the stack at 5000 K, held it at 3200 K for 4.5 ps, cooled it to 1400 K in 9 ps and then to 100 K, and relaxed it. r²SCAN at 500 eV (PAW, Γ point, dipole correction) then relaxed it for up to 12 steps, towards 0.12 eV/Å. Atoms tagged 0 stayed where the potentials put them, and those tagged 2 moved as one body. The undoped stacks' and crystalline oxides' values were calculated beforehand in the DFT code, with the same PAW files. A threshold shift is the vacuum step of a blank, which is the same stack with a layer of HfO₂, less this stack's.", "check_against_measurements": "This method missed its check: for six elements, differences between mean shifts were 0.32 V off, where 0.25 was allowed and predicting no change gives 0.44. That supports a large change's direction, and not its size. The other quantities are unchecked. No measured shift was compared for Tl.", "limits": "There is no silicon channel, gate metal or fixed charge, and the layer was put at the interface by hand. The potentials have no explicit long-range electrostatics. PET-MAD's energies favour large dipoles more than r²SCAN's do, so it probably exaggerates differences between layers. The slab's free faces can set its gap. The melt's height is fixed by an assumed volume for each oxide, which the added thickness mostly repeats.", "note": "This is one small glass. Its step scatters from glass to glass by 0.6 to 1.2 V, depending on the layer, so only the mean of many is a prediction. A state's shares are as the DFT code divides it among the atoms, and another division would give other shares.", "zero_of_the_shifts": "The blank only adds HfO₂ to HfO₂, which should shift nothing, yet its vacuum step lies 0.26 ± 0.05 V from that of the stack with no layer, for an unknown cause. So the zero of these shifts is unsure by about that much, and those from the blank were mostly more negative than the measured ones.", "threshold_shift_of_all_cells_V": {"mean": -1.09, "standard_error": 0.087, "cells": 125, "mean_from_the_stack_with_no_layer": -0.82}, "r2SCAN": {"vacuum_step_hafnia_less_silica_eV": 0.141, "slab_gap_eV": 3.319, "highest_filled_state_shares": {"Si": 0.0, "O": 0.8, "Hf": 0.03, "La": 0.01, "Tl": 0.16}, "lowest_empty_state_shares": {"Si": 0.02, "O": 0.32, "Hf": 0.03, "La": 0.03, "Tl": 0.61}, "threshold_shift_V": -2.116, "largest_force_left_eV_per_angstrom": 0.112, "dopants": {"La": {"effective_coordination_number": 5.27, "oxygen_bond_angstrom": 2.409, "share_of_its_oxygens_on_Si": 0.25, "share_of_its_oxygens_on_Hf": 0.83}, "Tl": {"effective_coordination_number": 3.85, "oxygen_bond_angstrom": 2.653, "share_of_its_oxygens_on_Si": 0.5, "share_of_its_oxygens_on_Hf": 0.55}}, "Si_O_Si_bridges": 45, "oxygens_on_one_Si": 6, "O_O_bonds": 0}, "structure_from_the_learned_potentials": {"cell_angstrom": [10.5, 10.5, 29.0], "elements": "Si Si O O O Si O Si Si O O Si O O Si O O O O O O Si O O Si Si Si Si O O O Si O O O O Si O Si O O O O O Si O O O Si O O Si O Si O O Si O O O Si O Si O O O O O Si O Si O O O O Hf O Hf O Hf O O Hf O Hf Hf O O Hf O O O Hf O Hf O Hf O O O Hf O Hf O Hf Hf O Hf O O O O O O O O O O O O Hf O O O O Hf Hf O O Hf O O O Hf Hf Hf O Hf O O Hf O O O O La Tl O Tl O Tl O O Tl Tl La O Tl", "tags": "01101100010001111011011010111101100111011111110010010011101000001100010021211111222212222112121221111122111221211121212122121212122221222111221111111111111111", "positions_angstrom": [[5.265, 9.789, 6.103], [7.523, 5.78, 9.137], [1.345, 6.168, 13.27], [4.364, 3.748, 6.508], [8.66, 5.442, 10.245], [1.989, 4.707, 13.582], [2.082, 4.79, 7.158], [4.171, 7.804, 8.116], [0.012, 1.104, 6.83], [3.823, 9.869, 11.779], [4.382, 6.175, 7.836], [0.307, 8.926, 5.838], [2.952, 1.602, 7.313], [9.66, 1.784, 13.022], [9.183, 8.647, 11.241], [8.503, 4.072, 13.474], [6.495, 5.297, 15.092], [5.263, 8.869, 7.48], [10.154, 3.674, 11.323], [9.56, 10.172, 11.602], [6.665, 4.502, 8.629], [3.832, 8.338, 11.238], [1.793, 2.928, 9.057], [0.81, 10.486, 5.942], [10.484, 0.395, 12.754], [8.231, 9.89, 6.075], [1.075, 6.885, 11.854], [6.575, 7.152, 11.566], [2.866, 4.328, 12.269], [3.925, 9.595, 18.244], [0.596, 0.721, 8.328], [7.625, 5.412, 13.919], [0.687, 3.729, 13.751], [3.448, 6.298, 5.467], [4.139, 8.991, 5.177], [7.653, 8.374, 11.719], [2.893, 0.637, 11.378], [7.006, 2.437, 10.463], [2.056, 1.378, 8.646], [2.376, 7.768, 11.566], [9.301, 8.359, 9.649], [1.458, 0.671, 12.102], [6.538, 6.775, 9.979], [6.988, 5.949, 12.525], [10.148, 4.831, 10.2], [3.739, 1.938, 11.713], [1.498, 8.148, 5.047], [10.365, 4.466, 8.635], [9.854, 3.377, 12.891], [6.758, 9.815, 5.417], [2.825, 8.132, 7.258], [6.015, 3.334, 9.601], [8.307, 6.558, 7.928], [2.994, 7.885, 5.65], [4.05, 8.197, 9.652], [2.754, 0.491, 9.768], [4.23, 3.492, 11.954], [8.932, 0.849, 6.467], [10.234, 7.745, 12.054], [9.318, 9.075, 5.149], [3.603, 5.219, 6.728], [0.397, 2.699, 6.72], [4.455, 2.186, 7.114], [5.073, 0.924, 6.278], [4.869, 4.025, 10.551], [0.804, 5.892, 10.607], [5.297, 2.321, 8.514], [10.45, 8.149, 7.257], [1.056, 3.74, 7.828], [5.084, 7.642, 11.98], [9.045, 8.014, 8.086], [8.076, 9.159, 7.508], [2.153, 5.597, 23.893], [5.935, 7.865, 16.607], [9.149, 5.597, 23.89], [9.034, 8.482, 18.731], [8.623, 5.085, 17.564], [3.846, 5.526, 19.814], [0.588, 4.299, 18.211], [7.345, 0.956, 19.891], [9.142, 2.788, 23.949], [2.148, 0.347, 23.899], [0.4, 1.639, 23.527], [0.404, 0.385, 21.943], [9.371, 3.09, 18.083], [9.155, 9.476, 22.43], [9.154, 0.348, 23.901], [0.399, 3.111, 22.141], [3.901, 6.887, 23.525], [7.426, 10.063, 18.391], [0.429, 9.617, 18.221], [5.65, 8.037, 23.952], [7.286, 5.064, 19.359], [5.646, 0.346, 23.886], [2.15, 8.3, 18.656], [7.408, 0.38, 21.943], [2.152, 4.224, 22.422], [7.435, 3.028, 18.859], [2.159, 4.289, 20.302], [8.582, 6.459, 14.701], [7.57, 6.524, 16.527], [5.62, 9.643, 20.301], [9.146, 4.222, 22.423], [7.387, 5.633, 21.943], [0.492, 5.526, 19.824], [3.916, 0.591, 19.727], [6.13, 5.348, 17.691], [5.644, 4.227, 22.426], [2.153, 2.789, 23.95], [4.438, 7.157, 18.886], [2.151, 8.039, 23.951], [2.828, 4.691, 14.937], [2.152, 9.656, 20.247], [3.631, 1.746, 18.0], [7.405, 8.357, 22.14], [0.623, 1.739, 17.944], [5.646, 5.595, 23.904], [9.263, 9.704, 20.332], [3.889, 0.378, 21.938], [8.824, 2.048, 16.519], [5.651, 9.468, 22.422], [5.643, 2.787, 23.95], [2.178, 6.787, 19.954], [3.902, 8.354, 22.132], [0.116, 10.17, 14.163], [3.896, 1.638, 23.519], [2.202, 2.966, 18.564], [3.898, 3.101, 22.124], [5.582, 4.6, 20.312], [7.4, 6.886, 23.527], [0.404, 8.357, 22.13], [0.405, 5.634, 21.938], [7.393, 3.107, 22.131], [0.459, 0.525, 19.778], [0.404, 6.891, 23.521], [2.152, 9.475, 22.424], [3.905, 5.63, 21.941], [5.762, 8.612, 18.537], [5.543, 1.682, 19.943], [0.026, 7.172, 18.83], [7.396, 1.641, 23.521], [9.156, 8.037, 23.953], [9.18, 4.627, 20.22], [7.429, 7.253, 19.008], [8.825, 8.282, 16.755], [9.825, 0.092, 16.244], [6.782, 1.627, 12.864], [5.191, 3.42, 13.219], [6.695, 0.127, 9.72], [3.428, 4.584, 18.069], [6.012, 2.824, 16.954], [2.53, 7.671, 16.798], [9.297, 1.722, 19.724], [3.75, 9.516, 15.691], [0.384, 6.209, 16.024], [4.27, 5.985, 16.389], [2.138, 1.684, 20.12], [3.639, 2.29, 14.895]]}, "structure_after_r2SCAN": {"cell_angstrom": [10.5, 10.5, 29.0], "elements": "Si Si O O O Si O Si Si O O Si O O Si O O O O O O Si O O Si Si Si Si O O O Si O O O O Si O Si O O O O O Si O O O Si O O Si O Si O O Si O O O Si O Si O O O O O Si O Si O O O O Hf O Hf O Hf O O Hf O Hf Hf O O Hf O O O Hf O Hf O Hf O O O Hf O Hf O Hf Hf O Hf O O O O O O O O O O O O Hf O O O O Hf Hf O O Hf O O O Hf Hf Hf O Hf O O Hf O O O O La Tl O Tl O Tl O O Tl Tl La O Tl", "tags": "01101100010001111011011010111101100111011111110010010011101000001100010021211111222212222112121221111122111221211121212122121212122221222111221111111111111111", "positions_angstrom": [[5.265, 9.789, 6.103], [7.545, 5.764, 9.146], [1.444, 6.109, 13.255], [4.364, 3.748, 6.508], [8.678, 5.405, 10.251], [2.059, 4.633, 13.575], [2.082, 4.79, 7.158], [4.171, 7.804, 8.116], [0.012, 1.104, 6.83], [3.873, 9.831, 11.75], [4.382, 6.175, 7.836], [0.307, 8.926, 5.838], [2.952, 1.602, 7.313], [9.752, 1.698, 12.987], [9.219, 8.591, 11.248], [8.521, 3.926, 13.349], [6.652, 5.103, 15.077], [5.263, 8.869, 7.48], [10.21, 3.596, 11.275], [9.639, 10.11, 11.568], [6.665, 4.502, 8.629], [3.857, 8.296, 11.241], [1.796, 2.926, 9.05], [0.81, 10.486, 5.942], [10.571, 0.316, 12.722], [8.231, 9.89, 6.075], [1.113, 6.833, 11.861], [6.611, 7.119, 11.587], [2.903, 4.237, 12.246], [4.281, 9.288, 18.271], [0.596, 0.721, 8.328], [7.726, 5.284, 13.875], [0.728, 3.688, 13.721], [3.448, 6.298, 5.467], [4.139, 8.991, 5.177], [7.685, 8.348, 11.738], [2.956, 0.606, 11.346], [7.034, 2.431, 10.441], [2.056, 1.378, 8.646], [2.388, 7.75, 11.54], [9.309, 8.327, 9.649], [1.528, 0.656, 12.066], [6.571, 6.756, 9.997], [7.035, 5.92, 12.543], [10.17, 4.796, 10.206], [3.843, 1.883, 11.653], [1.498, 8.148, 5.047], [10.365, 4.466, 8.635], [9.927, 3.285, 12.844], [6.758, 9.815, 5.417], [2.825, 8.132, 7.258], [6.031, 3.328, 9.597], [8.307, 6.558, 7.928], [2.994, 7.885, 5.65], [4.07, 8.176, 9.651], [2.782, 0.477, 9.736], [4.285, 3.44, 11.943], [8.932, 0.849, 6.467], [10.248, 7.658, 12.051], [9.318, 9.075, 5.149], [3.603, 5.219, 6.728], [0.397, 2.699, 6.72], [4.455, 2.186, 7.114], [5.073, 0.924, 6.278], [4.896, 4.021, 10.545], [0.836, 5.844, 10.612], [5.297, 2.321, 8.514], [10.45, 8.149, 7.257], [1.056, 3.74, 7.828], [5.103, 7.588, 11.984], [9.045, 8.014, 8.086], [8.076, 9.159, 7.508], [2.504, 5.263, 23.888], [6.247, 7.589, 16.617], [9.499, 5.263, 23.884], [9.367, 8.163, 18.739], [8.953, 4.781, 17.536], [4.197, 5.186, 19.802], [0.935, 4.005, 18.201], [7.695, 0.618, 19.897], [9.492, 2.453, 23.944], [2.498, 0.012, 23.894], [0.75, 1.304, 23.522], [0.754, 0.051, 21.938], [9.702, 2.803, 18.083], [9.506, 9.142, 22.424], [9.504, 0.014, 23.896], [0.749, 2.777, 22.136], [4.251, 6.552, 23.52], [7.792, 9.738, 18.376], [0.752, 9.312, 18.218], [6.001, 7.702, 23.947], [7.622, 4.746, 19.368], [5.997, 0.012, 23.88], [2.462, 7.987, 18.683], [7.759, 0.045, 21.938], [2.502, 3.89, 22.416], [7.76, 2.719, 18.839], [2.51, 3.958, 20.289], [8.776, 6.226, 14.655], [7.864, 6.225, 16.535], [5.998, 9.324, 20.302], [9.496, 3.888, 22.418], [7.737, 5.299, 21.938], [0.843, 5.205, 19.829], [4.264, 0.285, 19.739], [6.457, 5.036, 17.686], [5.994, 3.892, 22.42], [2.504, 2.455, 23.945], [4.784, 6.826, 18.888], [2.501, 7.705, 23.946], [2.938, 4.59, 14.9], [2.491, 9.334, 20.242], [3.958, 1.419, 17.993], [7.756, 8.023, 22.135], [0.936, 1.439, 17.937], [5.996, 5.26, 23.898], [9.596, 9.39, 20.326], [4.239, 0.043, 21.933], [9.105, 1.761, 16.534], [6.002, 9.134, 22.417], [5.994, 2.453, 23.945], [2.531, 6.448, 19.94], [4.252, 8.019, 22.127], [0.22, 10.031, 14.086], [4.246, 1.303, 23.514], [2.527, 2.646, 18.554], [4.248, 2.767, 22.119], [5.929, 4.277, 20.308], [7.75, 6.552, 23.522], [0.754, 8.023, 22.125], [0.756, 5.3, 21.933], [7.744, 2.773, 22.125], [0.788, 0.217, 19.782], [0.754, 6.556, 23.516], [2.503, 9.141, 22.418], [4.255, 5.296, 21.936], [6.098, 8.285, 18.558], [5.896, 1.355, 19.948], [0.372, 6.869, 18.866], [7.747, 1.306, 23.516], [9.506, 7.702, 23.948], [9.525, 4.304, 20.194], [7.77, 6.925, 19.007], [9.157, 7.942, 16.767], [10.09, -0.19, 16.263], [6.854, 1.605, 12.949], [5.265, 3.376, 13.189], [6.7, 0.144, 9.783], [3.772, 4.256, 18.044], [6.304, 2.538, 16.976], [2.875, 7.435, 16.805], [9.633, 1.417, 19.728], [4.153, 9.337, 15.815], [0.659, 6.038, 16.115], [4.552, 5.736, 16.4], [2.475, 1.366, 20.115], [3.784, 2.183, 14.964]]}, "run_times": ["melt and quench of 2 cells with the learned potential PET-MAD, 64 runs (158 atoms): 2,806 to 4,915 s each on 4 vCPUs (AMD EPYC, Intel Xeon).", "r²SCAN relaxation, 125 runs (158 atoms): 82 to 870 s each on 16 vCPUs (AMD EPYC, Intel Xeon).", "HSE06 single point, 4 runs (158 atoms): 416 to 994 s each on 16 vCPUs (AMD EPYC, Intel Xeon)."]}